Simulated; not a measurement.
{"formula": "Rb6I5", "space_group": "C2/m", "property": "lattice thermal conductivity", "of": {"temperature_K": 600}, "method": {"name": "the phonons' Boltzmann equation with three-phonon, four-phonon and isotope scattering but none by spins, and wave-like tunnelling between branches, on forces from r²SCAN+rVV10", "program": "The DFT code, phono3py 4.13 and FourPhonon 1.3, with our own scripts for the force constants", "known_error": "In our tests near 300 K, some in PBEsol, crystals that were too anharmonic for this method or had imaginary modes came out at 0.3 to 4 times the measured value."}, "notes": ["The forces are those of the ferromagnetic state that was calculated, at 0 K. Heat that the spins carry is left out, and so is their scattering of phonons. That scattering would lower the lattice's part, above all where the spins are disordered. In our test at 300 K, MnF₂, MnO and MnTe, and NiO and Fe₂O₃ with a U, came out at 0.7 to 1.4 times their measured conductivities, but Cr₂O₃ at 3.4 times.", "An element's sites are numbered in the order in which the structure lists them.", "Wavevectors q are in the reciprocal axes of the conventional cell. After ≡ comes the shortest equivalent one.", "The values leave out spin–orbit coupling.", "The remaining notes are on the crystal's structure and ground state.", "r²SCAN+rVV10 can choose the wrong magnetic order, or give one to a crystal that really has none."], "caution": "Some of these results are doubtful; see the notes after them.", "structure": {"cell": {"a": 8.93, "b": 15.453, "c": 8.928, "beta": 109.55}, "sites": [["Rb", "4i", 0.2552, 0, 0.7495], ["Rb", "8j", 0.2452, 0.3364, 0.7457], ["I", "2a", 0, 0, 0], ["I", "4g", 0, 0.33, 0], ["I", "4h", 0, 0.1659, 0.5]], "relaxed_in": "r²SCAN+rVV10", "starting_structure": "a calculated one from the Alexandria database"}, "values": {"conductivity_W_per_m_K": null}, "ground_state": {"method": "r²SCAN+rVV10", "program": "dft", "energy_above_hull_meV_per_atom": 31, "magnetic_order": "ferromagnetic", "kind_of_order_is_decided_in_this_method": false}, "notes_on_the_results": {"notes": ["The conductivity isn't settled, since in displacements as large as thermal motion's at 600 K the cubic forces are 53.0% of the harmonic ones, and we trust force constants of the lattice at rest only up to 30%. The fitted force constants give no imaginary phonon.", "Its phonons' widths are on average 16.4% of their frequencies, counting none as over 100%, where we trust this perturbation theory only up to 8%. Without four-phonon scattering, whose calculated rates are unsure once they are so high, the mean width would be 4.5%. The solution itself came to 0.40 W/(m K), as a mean over directions. That and the figures below may be far off, and count as no values. In our tests, crystals that were too anharmonic mostly came out at 0.4 to 0.9 times their measured conductivities, but CuI at 4 times. The force constants were fitted to the forces in 128 randomly displaced supercells, without the long-range forces of Born charges, for which the crystal's gap in r²SCAN+rVV10 is too narrow.", "By direction, the solution came to 0.42 W/(m K) along a, 0.38 along b and 0.42 along c, and its principal values are 0.38, 0.38 and 0.44. The lowest lies 31° from the normal to b and c.", "The heat capacity is 0.78 MJ/(m³ K). In displacements as large as classical thermal motion's, the cubic forces are 53% of the harmonic ones. The strongest bonds set that figure, which says little of a loosely held atom. Over all the modes, most of which carry little heat, the phonons' widths are on average 16.4% of their frequencies, and would be 4.5% without four-phonon scattering. Four-phonon collisions make 31% of the scattering of those that carry the heat.", "Half of the heat is carried by phonons below 20 cm⁻¹, and nine tenths below 44, in a spectrum that reaches 95. Half is carried by free paths of over 6.0 nm, in modes that hold 2.6% of the heat capacity. Half is carried by phonons that are faster than 1.1 km/s, and half by those that live longer than 4.6 ps. These medians follow whichever modes still carry the heat, so more scattering can raise them.", "By frequency, in steps of 10 cm⁻¹ from zero, the shares of the heat are 19, 31, 21, 15, 8 and 3%, with 2% above 60. By branch, counted from the lowest at each wavevector, the first 6 carry 30, 20, 15, 4, 5 and 5%, and the other 27 together 21%.", "These are the 8 modes with the largest shares of the heat on this mesh of 810 wavevectors, each with its number of equivalent wavevectors, its frequency, speed and lifetime, and their joint share: branch 1 at q = (0, 1/5, 0), ×2, 4 cm⁻¹, 0.89 km/s, 170 ps, 1.7%; branch 3 at q = (0, 0, 1/9), ×2, 9 cm⁻¹, 2.0 km/s, 32 ps, 1.6%; branch 3 at q = (1/9, 0, 0), ×2, 9 cm⁻¹, 2.0 km/s, 30 ps, 1.4%; branch 1 at q = (0, 1/5, 1/9), ×4, 6 cm⁻¹, 1.0 km/s, 64 ps, 1.4%; branch 1 at q = (1/9, 1/5, 0), ×4, 6 cm⁻¹, 1.0 km/s, 60 ps, 1.3%; branch 1 at q = (1/9, 0, −1/9), ×2, 5 cm⁻¹, 0.88 km/s, 120 ps, 1.1%; branch 2 at q = (1/9, 0, −1/9), ×2, 5 cm⁻¹, 0.89 km/s, 120 ps, 1.1%; branch 3 at q = (0, 1/5, 0), ×2, 9 cm⁻¹, 2.1 km/s, 14 ps, 0.8%. The modes nearest Γ also stand for the longer waves that the mesh misses, so their shares, and those of the lowest frequencies, depend on the mesh. The four-phonon rates are sampled at random, so the lifetime and share of a mode that is scattered mostly that way can be far off.", "It would be 39% higher without four-phonon scattering, the same with one isotope of each element, and the same by relaxation times. Tunnelling between modes gives 36% of it, or 0.15 W/(m K), which is left out of the shares of the heat above. Our own correction for the longest sound waves, which phono3py's mesh samples poorly, gives 5% of the conductivity. In grains of 100 nm, whose walls scatter every phonon, it is 0.37 W/(m K), or 92% as much. That includes 0.15 W/(m K) of tunnelling, which was calculated again with the walls' scattering added to the modes' widths. Of the heat in those grains, tunnelling aside, half is carried below 22 cm⁻¹ and nine tenths below 45, and the lowest three branches carry 60%. With tunnelling, the conductivity within such a grain is 0.39 W/(m K) along a, 0.35 along b and 0.39 along c. Tunnelling isn't calculated again for the mean values without four-phonon scattering and with one isotope of each element, but is held at 0.15 W/(m K).", "By the fitted force constants, the lowest optical mode at Γ is 32 cm⁻¹, with 55% of its kinetic energy on Rb (48% on Rb2) and 45% on I (42% on I2); and the lowest mode of the waves that double the cell, at the zone-boundary point q = (1, 0, 0) ≡ (0, 1, 0), is 19 cm⁻¹, with 62% of its kinetic energy on I (31% on I3 and 31% on I2) and 38% on Rb (38% on Rb2). Under 40 cm⁻¹ the fit can be off by tens of cm⁻¹, and can hide a weak instability. A mode can be low because its atoms are heavy, so these shares needn't show which atom is held most loosely.", "At 600 K its phonons are strongly damped. Heat then also shifts their frequencies, which is left out, and can change the value by a third or more. This cell is nearly made up of copies of a smaller one, whose branches it folds together, so tunnelling's share isn't settled. In our test, on structures that a learned potential relaxed and with its forces, practically pure MgO, Si and AlN in cells of 16 to 64 atoms got 11 to 25% less conductivity than in their own cells, and up to 22% of it counted as tunnelling, against under 1%.", "A separate calculation of its harmonic spectrum, by frozen waves, found no imaginary mode at its own wavevectors.", "The remaining notes are on the crystal's structure and ground state.", "The magnetic order is undecided, since a rougher run with opposed spins, which are slight within the atomic spheres, ended near or below parallel spins and wasn't followed up.", "In r²SCAN+rVV10, a gap as narrow as this crystal's is often half the real one, or less."]}, "run_times": {"this_property": ["Drawing of randomly displaced supercells: 2 s on 4 vCPUs (AMD EPYC).", "r²SCAN+rVV10 single point, 132 runs (spin-polarised): from 18 s (33 atoms, 9 k-points) to 5.3 min (33 atoms, 32 k-points) on 16 vCPUs, summing to 2.5 h.", "phono3py and FourPhonon, phonon Boltzmann transport with three-phonon scattering and randomly sampled four-phonon processes, after a fit of force constants to given forces (11 atoms, 810 three-phonon q-points): 5.1 min on 16 vCPUs (AMD EPYC).", "Together these used 41 vCPU-hours."]}}